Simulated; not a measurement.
{"formula": "LiMn2(PO4)2·2H2O", "space_group": "P1", "property": "band gap", "method": {"name": "HSE06, without phonons or spin–orbit coupling", "program": "dft", "known_error": "In our tests on 44 magnetic insulators of 3d metals, HSE06 missed the measured gap, mostly an edge of absorption, by 0.7 eV on average, and was usually too wide."}, "notes": ["Whether the gap is direct is judged in the zone of the magnetic cell, which is twice as large as the crystal's primitive cell and folds its bands.", "The remaining notes are on the crystal's structure and ground state.", "r²SCAN+U can choose the wrong magnetic order, or give one to a crystal that really has none."], "structure": {"cell": {"a": 5.01, "b": 5.445, "c": 7.58, "alpha": 104.21, "beta": 104.46, "gamma": 98.65}, "sites": [["Li", "1a", 0.0006, 0.0072, 0.0023], ["Mn", "1a", 0.4184, 0.6218, 0.0834], ["Mn", "1a", 0.8947, 0.1088, 0.5772], ["H", "1a", 0.0165, 0.6363, 0.7595], ["H", "1a", 0.7956, 0.5593, 0.3802], ["H", "1a", 0.8312, 0.471, 0.8581], ["H", "1a", 0.9795, 0.7462, 0.2975], ["P", "1a", 0.3236, 0.1899, 0.3357], ["P", "1a", 0.4806, 0.0534, 0.8261], ["O", "1a", 0.012, 0.4992, 0.8216], ["O", "1a", 0.1486, 0.9767, 0.7633], ["O", "1a", 0.1977, 0.2545, 0.5023], ["O", "1a", 0.215, 0.8986, 0.221], ["O", "1a", 0.2316, 0.3402, 0.1942], ["O", "1a", 0.5815, 0.3475, 0.9157], ["O", "1a", 0.5887, 0.9652, 0.6518], ["O", "1a", 0.5951, 0.9089, 0.9674], ["O", "1a", 0.6515, 0.2626, 0.4168], ["O", "1a", 0.81, 0.7207, 0.3429]], "relaxed_in": "r²SCAN+U (U = 1.7 eV on Mn)", "starting_structure": "a calculated one from the Materials Project"}, "values": {"band_gap_eV": 2.3, "gap_type": "indirect, but nearly direct", "least_direct_gap_eV": 2.31, "sizes_of_the_largest_moments_within_atomic_spheres_μB": {"Mn": 4.25}}, "ground_state": {"method": "r²SCAN+U", "program": "dft", "energy_above_hull_meV_per_atom": 19, "band_gap_eV": 0.96, "magnetic_order": "antiferromagnetic"}, "run_times": {"this_property": ["HSE06 single point with band energies (38 atoms, 24 k-points, bands at 6 k-points, spin-polarised): 2.5 min on 16 vCPUs (AMD EPYC)."]}}